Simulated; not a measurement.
{"material": "Li(110) on PtSi(011) (MnP structure)", "family": "metal films on ceramics with which they would react", "design": {"metal": "Li(110)", "substrate": "PtSi(011)"}, "interface": "Li(110) on PtSi(011) (MnP structure)", "metal_structure": "bcc", "model": "A clean film on a clean face, at 0 K. It is strained to a common cell with at least six of its atoms to a layer, and never to a smaller one or a multiple of that, even where the two lattices match, so it usually meets the face at many different sites. The work of adhesion is the work to part them, or twice the metal's surface energy if that is less. The contact angle follows from it by the Young–Dupré equation.", "method": "r²SCAN+rVV10 with PAW at 450 eV, in the DFT code. The learned potential PET-MAD searched for the face's reconstruction and the film's placing, and DFT relaxed the lowest that it found, with the ceramic's lower half held and the film's outer layers rigid. There is no dipole correction. Each material's crystal and surface energy, and an insulator's band edges, were calculated once beforehand, and aren't among this design's timed runs.", "check_against_measurements": {"summary": "This method failed its check. On 45 pairs that would react, changes in the work of adhesion were 1.3 J/m² from those of liquid drops, mostly read at second hand, where 0.45 was allowed and predicting none gives 0.94. Under half of the large changes had the right sign. The drops' works were divided by 0.78, for temperature. A real drop lies on the products of its reaction, while this film lies on the unreacted crystal. The angle was not scored, and the height and any barrier are unchecked.", "properties": {}}, "caution": "Some of these results are doubtful; see the notes after them.", "work_of_adhesion_J_per_m2": 1.1, "work_to_part_J_per_m2": 2.38, "work_to_part_before_sides_relax_J_per_m2": 2.74, "work_to_part_by_PET_MAD_J_per_m2": 2.12, "given_back_as_sides_relax_J_per_m2": {"film": 0.28, "ceramic": 0.08}, "contact_angle_degrees": 0, "metal_surface_energy_J_per_m2": 0.55, "ceramic_surface_energy_mean_of_both_faces_J_per_m2": 1.5, "first_layer_above_highest_ceramic_atom_angstrom": 1.37, "first_layer_to_nearest_ceramic_atom": {"Li–Si": {"least_angstrom": 2.49, "mean_angstrom": 2.65, "film_atoms": 14, "film_atoms_near_the_least": 12, "near_means_within_angstrom": 0.35}, "Li–Pt": {"least_angstrom": 2.56, "mean_angstrom": 2.74, "film_atoms": 14, "film_atoms_near_the_least": 13, "near_means_within_angstrom": 0.35}}, "in_the_top_angstrom_of_a_cell_of_the_bare_face": "2 Si and 2 Pt", "area_angstrom2": 116.6, "film_principal_strains": [-0.0114, -0.0125], "angle_as_laid_between_film_shortest_in_plane_bond_and_face_shortest_repeat_degrees": 19.5, "k_mesh": [3, 2, 1], "crystals": ["PtSi is indexed in Pnma, with a = 5.602 Å, b = 3.598 Å, c = 5.934 Å, as DFT relaxed it. It started from the Crystallography Open Database's entry 2106969, which PET-MAD relaxed first."], "structure_relaxed_by_PET_MAD": {"cell_angstrom": [[5.602, 6.94, 0.0], [-11.204, 6.94, 0.0], [0.0, 0.0, 28.089]], "elements": ["Si", "Si", "Si", "Si", "Si", "Si", "Pt", "Pt", "Pt", "Pt", "Pt", "Pt", "Pt", "Pt", "Pt", "Pt", "Pt", "Pt", "Si", "Si", "Si", "Si", "Si", "Si", "Si", "Si", "Si", "Si", "Si", "Si", "Pt", "Pt", "Pt", "Pt", "Pt", "Pt", "Pt", "Pt", "Pt", "Pt", "Pt", "Pt", "Si", "Si", "Si", "Si", "Si", "Si", "Si", "Si", "Si", "Si", "Si", "Si", "Pt", "Pt", "Pt", "Pt", "Pt", "Pt", "Pt", "Pt", "Pt", "Pt", "Pt", "Pt", "Si", "Si", "Si", "Si", "Si", "Si", "Li", "Li", "Li", "Li", "Li", "Li", "Li", "Li", "Li", "Li", "Li", "Li", "Li", "Li", "Li", "Li", "Li", "Li", "Li", "Li", "Li", "Li", "Li", "Li", "Li", "Li", "Li", "Li", "Li", "Li", "Li", "Li", "Li", "Li", "Li", "Li", "Li", "Li", "Li", "Li", "Li", "Li", "Li", "Li", "Li", "Li", "Li", "Li", "Li", "Li", "Li", "Li", "Li", "Li", "Li", "Li"], "positions_angstrom": [[-3.781, 9.921, 5.501], [1.821, 2.981, 5.501], [-3.781, 2.981, 5.501], [-10.222, 6.449, 5.5], [0.982, 6.449, 5.5], [-4.62, 6.449, 5.5], [-2.814, 11.982, 6.463], [2.788, 5.042, 6.463], [-2.814, 5.042, 6.463], [-5.586, 8.509, 6.464], [0.016, 1.569, 6.464], [0.016, 8.509, 6.464], [-5.563, 4.416, 6.581], [-5.563, 11.356, 6.581], [0.04, 4.416, 6.581], [-2.838, 7.888, 6.579], [-8.44, 7.888, 6.579], [2.764, 7.888, 6.579], [-1.79, 9.931, 7.358], [-7.392, 9.931, 7.358], [-1.79, 2.991, 7.358], [-6.612, 6.46, 7.358], [4.593, 6.46, 7.358], [-1.009, 6.46, 7.358], [-3.863, 11.59, 8.529], [1.74, 4.65, 8.529], [-3.863, 4.65, 8.529], [-4.541, 8.12, 8.53], [-10.143, 8.12, 8.53], [1.061, 8.12, 8.53], [-8.436, 6.689, 9.333], [2.769, 6.689, 9.333], [-2.833, 6.689, 9.333], [-5.57, 10.158, 9.333], [0.032, 3.218, 9.333], [0.032, 10.158, 9.333], [-5.633, 6.121, 9.641], [-5.63, 13.063, 9.649], [-0.034, 6.125, 9.616], [-2.764, 9.592, 9.614], [-8.374, 9.592, 9.637], [-2.774, 2.653, 9.629], [-7.376, 4.696, 10.485], [-7.368, 11.642, 10.483], [-1.779, 4.699, 10.477], [-1.02, 8.166, 10.501], [-6.624, 8.171, 10.493], [-1.042, 1.23, 10.483], [-9.409, 6.367, 11.628], [1.807, 6.375, 11.632], [-3.81, 6.35, 11.621], [-4.631, 9.866, 11.646], [1.001, 2.887, 11.62], [-4.612, 2.882, 11.633], [-2.785, 8.431, 12.342], [-8.363, 8.418, 12.415], [2.824, 8.454, 12.426], [-5.638, 11.924, 12.52], [-0.043, 4.942, 12.341], [-5.634, 4.931, 12.43], [0.021, 7.781, 12.692], [-5.571, 7.804, 12.664], [0.007, 0.871, 12.639], [-2.823, 11.277, 12.652], [2.781, 4.329, 12.632], [-2.798, 4.356, 12.665], [-7.371, 6.423, 13.513], [3.76, 6.438, 13.528], [-1.834, 6.446, 13.548], [-1.074, 9.848, 13.527], [-6.625, 9.884, 13.519], [-0.971, 2.955, 13.526], [-7.361, 18.408, 15.326], [-6.371, 14.971, 15.332], [-9.974, 17.13, 14.441], [-9.026, 14.844, 15.016], [-10.103, 12.514, 14.539], [-4.021, 16.511, 14.508], [-12.794, 18.536, 15.304], [-14.636, 15.356, 14.848], [-11.943, 14.941, 15.344], [-15.335, 20.36, 14.481], [-15.729, 17.679, 14.735], [-9.999, 19.873, 14.504], [-18.45, 18.538, 15.306], [-12.265, 21.984, 15.307], [-5.375, 18.333, 17.595], [-5.419, 15.434, 17.868], [-8.384, 19.434, 17.711], [-8.274, 16.364, 17.654], [-8.24, 13.333, 17.575], [-8.263, 10.184, 17.7], [-11.15, 20.32, 17.658], [-11.043, 17.278, 17.487], [-10.946, 14.286, 17.821], [-14.039, 21.069, 17.443], [-14.007, 18.172, 17.796], [-13.88, 15.346, 17.745], [-16.665, 19.416, 17.635], [-16.61, 16.436, 17.572], [-6.888, 17.348, 20.132], [-6.888, 14.374, 20.132], [-9.689, 18.34, 20.132], [-9.689, 15.366, 20.132], [-9.689, 12.391, 20.132], [-4.087, 16.357, 20.132], [-12.49, 19.331, 20.132], [-12.49, 16.357, 20.132], [-12.49, 13.383, 20.132], [-15.291, 20.323, 20.132], [-15.291, 17.348, 20.132], [-9.689, 21.314, 20.132], [-18.092, 18.34, 20.132], [-12.49, 22.306, 20.132], [-5.488, 18.34, 22.588], [-5.488, 15.366, 22.588], [-8.289, 19.331, 22.588], [-8.289, 16.357, 22.588], [-8.289, 13.383, 22.588], [-8.289, 10.409, 22.588], [-11.09, 20.323, 22.588], [-11.09, 17.348, 22.588], [-11.09, 14.374, 22.588], [-13.891, 21.314, 22.588], [-13.891, 18.34, 22.588], [-13.891, 15.366, 22.588], [-16.692, 19.331, 22.588], [-16.692, 16.357, 22.588]]}, "structure_relaxed_by_DFT": {"cell_angstrom": [[5.602, 6.94, 0.0], [-11.204, 6.94, 0.0], [0.0, 0.0, 28.089]], "elements": ["Si", "Si", "Si", "Si", "Si", "Si", "Pt", "Pt", "Pt", "Pt", "Pt", "Pt", "Pt", "Pt", "Pt", "Pt", "Pt", "Pt", "Si", "Si", "Si", "Si", "Si", "Si", "Si", "Si", "Si", "Si", "Si", "Si", "Pt", "Pt", "Pt", "Pt", "Pt", "Pt", "Pt", "Pt", "Pt", "Pt", "Pt", "Pt", "Si", "Si", "Si", "Si", "Si", "Si", "Si", "Si", "Si", "Si", "Si", "Si", "Pt", "Pt", "Pt", "Pt", "Pt", "Pt", "Pt", "Pt", "Pt", "Pt", "Pt", "Pt", "Si", "Si", "Si", "Si", "Si", "Si", "Li", "Li", "Li", "Li", "Li", "Li", "Li", "Li", "Li", "Li", "Li", "Li", "Li", "Li", "Li", "Li", "Li", "Li", "Li", "Li", "Li", "Li", "Li", "Li", "Li", "Li", "Li", "Li", "Li", "Li", "Li", "Li", "Li", "Li", "Li", "Li", "Li", "Li", "Li", "Li", "Li", "Li", "Li", "Li", "Li", "Li", "Li", "Li", "Li", "Li", "Li", "Li", "Li", "Li", "Li", "Li"], "positions_angstrom": [[-3.781, 9.921, 5.501], [1.821, 2.981, 5.501], [-3.781, 2.981, 5.501], [-10.222, 6.449, 5.5], [0.982, 6.449, 5.5], [-4.62, 6.449, 5.5], [-2.814, 11.982, 6.463], [2.788, 5.042, 6.463], [-2.814, 5.042, 6.463], [-5.586, 8.509, 6.464], [0.016, 1.569, 6.464], [0.016, 8.509, 6.464], [-5.563, 4.416, 6.581], [-5.563, 11.356, 6.581], [0.04, 4.416, 6.581], [-2.838, 7.888, 6.579], [-8.44, 7.888, 6.579], [2.764, 7.888, 6.579], [-1.79, 9.931, 7.358], [-7.392, 9.931, 7.358], [-1.79, 2.991, 7.358], [-6.612, 6.46, 7.358], [4.593, 6.46, 7.358], [-1.009, 6.46, 7.358], [-3.863, 11.59, 8.529], [1.74, 4.65, 8.529], [-3.863, 4.65, 8.529], [-4.541, 8.12, 8.53], [-10.143, 8.12, 8.53], [1.061, 8.12, 8.53], [-8.436, 6.689, 9.333], [2.769, 6.689, 9.333], [-2.833, 6.689, 9.333], [-5.57, 10.158, 9.333], [0.032, 3.218, 9.333], [0.032, 10.158, 9.333], [-5.636, 6.124, 9.631], [-5.633, 13.067, 9.64], [-0.033, 6.137, 9.608], [-2.762, 9.602, 9.613], [-8.371, 9.599, 9.636], [-2.77, 2.661, 9.629], [-7.375, 4.698, 10.498], [-7.366, 11.644, 10.486], [-1.77, 4.704, 10.473], [-1.012, 8.172, 10.511], [-6.632, 8.169, 10.493], [-1.041, 1.232, 10.488], [-9.399, 6.399, 11.608], [1.812, 6.412, 11.626], [-3.8, 6.381, 11.6], [-4.619, 9.885, 11.625], [1.013, 2.918, 11.603], [-4.603, 2.9, 11.61], [-2.771, 8.455, 12.311], [-8.36, 8.442, 12.412], [2.838, 8.485, 12.412], [-5.626, 11.951, 12.451], [-0.029, 4.968, 12.309], [-5.619, 4.949, 12.39], [0.044, 7.827, 12.719], [-5.555, 7.843, 12.65], [0.03, 0.926, 12.644], [-2.837, 11.323, 12.673], [2.779, 4.376, 12.64], [-2.8, 4.404, 12.658], [-7.34, 6.446, 13.514], [3.787, 6.47, 13.52], [-1.824, 6.484, 13.548], [-1.088, 9.883, 13.539], [-6.613, 9.921, 13.508], [-0.959, 3.003, 13.534], [-7.46, 18.437, 15.306], [-6.372, 14.98, 15.316], [-9.964, 17.102, 14.385], [-9.074, 14.801, 14.962], [-10.2, 12.466, 14.579], [-4.005, 16.513, 14.536], [-12.836, 18.554, 15.307], [-14.676, 15.452, 14.782], [-11.948, 14.956, 15.363], [-15.302, 20.416, 14.454], [-15.788, 17.804, 14.794], [-10.026, 19.887, 14.508], [-18.555, 18.551, 15.295], [-12.264, 22.032, 15.29], [-5.378, 18.28, 17.519], [-5.414, 15.398, 17.862], [-8.355, 19.487, 17.7], [-8.275, 16.379, 17.613], [-8.248, 13.354, 17.526], [-8.264, 10.19, 17.692], [-11.145, 20.313, 17.626], [-11.036, 17.26, 17.406], [-10.949, 14.234, 17.837], [-14.031, 21.09, 17.412], [-13.983, 18.208, 17.812], [-13.876, 15.377, 17.708], [-16.659, 19.402, 17.597], [-16.61, 16.446, 17.568], [-6.888, 17.347, 20.117], [-6.888, 14.372, 20.117], [-9.689, 18.338, 20.117], [-9.689, 15.364, 20.117], [-9.689, 12.39, 20.117], [-4.087, 16.355, 20.117], [-12.49, 19.33, 20.117], [-12.49, 16.355, 20.117], [-12.49, 13.381, 20.117], [-15.291, 20.321, 20.117], [-15.291, 17.347, 20.117], [-9.689, 21.312, 20.117], [-18.092, 18.338, 20.117], [-12.49, 22.304, 20.117], [-5.488, 18.338, 22.574], [-5.488, 15.364, 22.574], [-8.289, 19.33, 22.574], [-8.289, 16.355, 22.574], [-8.289, 13.381, 22.574], [-8.289, 10.407, 22.574], [-11.09, 20.321, 22.574], [-11.09, 17.347, 22.574], [-11.09, 14.372, 22.574], [-13.891, 21.312, 22.574], [-13.891, 18.338, 22.574], [-13.891, 15.364, 22.574], [-16.692, 19.33, 22.574], [-16.692, 16.355, 22.574]]}, "work_of_adhesion_is_capped": "The calculated work to part is larger than the metal's own work of cohesion, so the work of adhesion is the latter. The work to part is the interface's, and a margin of under about 0.1 J/m² doesn't settle which would break first.", "notes_on_the_results": {"warnings": ["The first layer's atoms have moved sideways against one another by 1.1 Å in rms, so that layer has turned or rearranged under the rest of the film, and the results are for that structure. In PET-MAD this placing takes 2.12 J/m² to part, against a median of 2.08 for all 16.", "Relaxed from where they part, the two sides would give 2.48 J/m². The work to part is less, since a side lies lower when it's relaxed as it was first made.", "By PET-MAD's energies of known phases, these two would react, by 0.19 eV an atom. This is their contact before any new phase has grown."]}, "run_times": ["search of a film's placings with PET-MAD (128 atoms): 92 s on 16 vCPUs (AMD EPYC).", "r²SCAN+rVV10 relaxation of a slab, 5 runs (56 to 128 atoms): 25 to 843 s each on 16 vCPUs (AMD EPYC, Intel Xeon)."]}